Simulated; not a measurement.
{"formula": "Ti6Ni5Zn", "space_group": "C2/m", "property": "Bader charges", "method": {"name": "r²SCAN, with Bader's analysis of the density", "program": "our DFT code", "known_error": "In our tests on over 100 crystals, our DFT code's and VASP's mean charges of an element differed by 0.01 e in the median, and by about 0.3 e at most, in perchlorates, where our DFT code's match a calculation with all the electrons."}, "notes": ["Sites are numbered by element in the order of the structure's list, and are given only where an element's atoms differ by 0.05 e or more.", "A Bader charge is not an oxidation state: in a salt it's usually smaller, and in an alloy it also counts how the atoms share the space.", "Our own script averages the atoms' charges, and gives any maximum of the density on a bond between two like atoms of a non-metal or metalloid to those atoms.", "Electrons between the atoms, as in an electride, count as an atom's unless the density has a maximum there.", "The remaining notes are on the crystal's structure and ground state.", "r²SCAN can give a metal moments that are too large, or that the real one lacks, and can choose the wrong order."], "caution": "The crystal's structure or ground state is in some doubt; see the notes after the results.", "structure": {"cell": {"a": 13.246, "b": 5.945, "c": 4.398, "beta": 108.4}, "sites": [["Ti", "4g", 0, 0.2435, 0], ["Ti", "8j", 0.1751, 0.2469, 0.6399], ["Ni", "2c", 0, 0, 0.5], ["Ni", "4i", 0.1605, 0, 0.0829], ["Ni", "4i", 0.3449, 0, 0.9179], ["Zn", "2d", 0, 0.5, 0.5]], "relaxed_in": "r²SCAN", "starting_structure": "a calculated one from the Alexandria database"}, "values": {"mean_charges_e": {"Ti": 1.25, "Ni": -1.34, "Zn": -0.83}, "charges_of_unlike_sites_e": {"Ti1": 1.3, "Ti2": 1.23, "Ni1": -1.26, "Ni2": -1.35, "Ni3": -1.37}, "mean_basin_volumes_Å3": {"Ti": 10.5, "Ni": 17.0, "Zn": 16.2}}, "ground_state": {"method": "r²SCAN", "program": "our DFT code", "energy_above_hull_meV_per_atom": 47, "magnetic_order": "ferromagnetic", "kind_of_order_is_decided_in_this_method": false}, "notes_on_the_results": {"notes": ["The remaining notes are on the crystal's structure and ground state.", "The crystal's relaxation began in space group Immm with 12 atoms in the primitive cell, and didn't keep that symmetry.", "The magnetic order is undecided, since the lowest states are too close to rank with confidence."]}, "run_times": {"this_property": ["Our DFT code, r²SCAN single point with Bader charges (24 atoms, 288 k-points, spin-polarised): 8.6 min on 16 vCPUs (Intel Xeon)."]}}